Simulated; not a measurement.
{"formula": "Au3In", "space_group": "Pmmn", "property": "lattice thermal conductivity", "of": {"temperature_K": 600}, "method": {"name": "the phonons' Boltzmann equation with three-phonon, four-phonon and isotope scattering but none by electrons, and wave-like tunnelling between branches, on forces from r²SCAN", "program": "The DFT code, phono3py 4.13 and FourPhonon 1.3, with our own scripts for the force constants", "known_error": "In our tests near 300 K, some in PBEsol, crystals that were too anharmonic for this method or had imaginary modes came out at 0.3 to 4 times the measured value."}, "notes": ["In r²SCAN the crystal has no gap, or one of under 0.1 eV. Heat that electrons carry, which is most of a good metal's, is left out, and so is their scattering of phonons. In our test, InAs, InSb and black phosphorus, whose calculated gaps are under 0.1 eV, came within 13% of their measured conductivities. Cu, TiC and θ-TaN came within 15% of the lattice's part in published calculations that have that scattering, but W was 4 times as high. Al was about 2 to 3.5 times as high as published even without it. TiN, HfN, TaC and NbC, which were checked for their high values, were 4 to 9 times as high as published lattice parts.", "The supercells' electrons are smeared by 0.2 eV, which weakens any anomaly that comes from the Fermi surface.", "Wavevectors q are in the reciprocal axes of the conventional cell.", "The values leave out spin–orbit coupling."], "caution": "Some of these results are doubtful; see the notes after them.", "structure": {"origin_choice": 2, "cell": {"a": 4.745, "b": 6.01, "c": 5.157}, "sites": [["Au", "2a", 0.25, 0.25, 0.1612], ["Au", "4e", 0.25, 0.0016, 0.6651], ["In", "2b", 0.25, 0.75, 0.1707]], "relaxed_in": "r²SCAN", "starting_structure": "a measured one from the Crystallography Open Database"}, "values": {"conductivity_W_per_m_K": null}, "ground_state": {"method": "r²SCAN", "program": "dft", "energy_above_hull_meV_per_atom": 1, "magnetic_order": "none"}, "notes_on_the_results": {"notes": ["The conductivity isn't settled, since in displacements as large as thermal motion's at 600 K the cubic forces are 45.3% of the harmonic ones, and we trust force constants of the lattice at rest only up to 30%. The fitted force constants give no imaginary phonon.", "Its phonons' widths are on average 49.0% of their frequencies, counting none as over 100%, where we trust this perturbation theory only up to 8%. Without four-phonon scattering, whose calculated rates are unsure once they are so high, the mean width would be 30.9%. The solution itself came to 0.28 W/(m K), as a mean over directions. That and the figures below may be far off, and count as no values. In our tests, crystals that were too anharmonic mostly came out at 0.4 to 0.9 times their measured conductivities, but CuI at 4 times. The force constants were fitted to the forces in 140 randomly displaced supercells, without the long-range forces of Born charges, which need a gap.", "By direction, the solution came to 0.32 W/(m K) along a, 0.25 along b and 0.26 along c.", "The heat capacity is 2.25 MJ/(m³ K). In displacements as large as classical thermal motion's, the cubic forces are 45% of the harmonic ones. The strongest bonds set that figure, which says little of a loosely held atom. Over all the modes, most of which carry little heat, the phonons' widths are on average 49.0% of their frequencies, and would be 30.9% without four-phonon scattering. Four-phonon collisions make 39% of the scattering of those that carry the heat.", "Half of the heat is carried by phonons below 26 cm⁻¹, and nine tenths below 86, in a spectrum that reaches 149. Half is carried by free paths of over 0.93 nm, in modes that hold 1.2% of the heat capacity. Half is carried by phonons that are faster than 1.0 km/s, and half by those that live longer than 0.83 ps. These medians follow whichever modes still carry the heat, so more scattering can raise them.", "By frequency, in steps of 20 cm⁻¹ from zero, the shares of the heat are 34, 32, 12, 9, 6 and 3%, with 3% above 120. By branch, counted from the lowest at each wavevector, the first 6 carry 15, 22, 26, 3, 3 and 3%, and the other 18 together 28%.", "These are the 8 modes with the largest shares of the heat on this mesh of 1,287 wavevectors, each with its number of equivalent wavevectors, its frequency, speed and lifetime, and their joint share: branch 3 at q = (1/13, 0, 0), ×2, 17 cm⁻¹, 3.1 km/s, 5.6 ps, 4.2%; branch 3 at q = (0, 0, 1/11), ×2, 18 cm⁻¹, 3.0 km/s, 4.3 ps, 3.3%; branch 3 at q = (1/13, 0, 1/11), ×4, 25 cm⁻¹, 3.0 km/s, 2.5 ps, 3.1%; branch 3 at q = (1/13, 1/9, 0), ×4, 25 cm⁻¹, 3.0 km/s, 2.3 ps, 3.0%; branch 3 at q = (0, 1/9, 0), ×2, 18 cm⁻¹, 2.8 km/s, 4.0 ps, 2.9%; branch 3 at q = (1/13, 1/9, 1/11), ×8, 30 cm⁻¹, 2.8 km/s, 1.1 ps, 2.2%; branch 3 at q = (0, 1/9, 1/11), ×4, 25 cm⁻¹, 2.8 km/s, 1.9 ps, 2.2%; branch 2 at q = (0, 0, 1/11), ×2, 8 cm⁻¹, 1.3 km/s, 12 ps, 1.8%. The modes nearest Γ also stand for the longer waves that the mesh misses, so their shares, and those of the lowest frequencies, depend on the mesh. The four-phonon rates are sampled at random, so the lifetime and share of a mode that is scattered mostly that way can be far off.", "It would be 26% higher without four-phonon scattering, the same with one isotope of each element, and the same by relaxation times. Tunnelling between modes gives 66% of it, or 0.18 W/(m K), which is left out of the shares of the heat above. Tunnelling isn't calculated again for any figure in grains, with one isotope or without four-phonon scattering. Our own correction for the longest sound waves, which phono3py's mesh samples poorly, gives 4% of the conductivity. In grains of 100 nm, whose walls scatter every phonon, it is 0.27 W/(m K), or 96% as much.", "At 600 K its phonons are strongly damped. Heat then also shifts their frequencies, which is left out, and can change the value by a third or more.", "A separate calculation of its harmonic spectrum, by frozen waves, found no imaginary mode at its own wavevectors.", "The remaining notes are on the crystal's structure and ground state.", "Learned potentials relaxed some other structures of this formula and put them higher, and DFT didn't calculate them, so one may still be lower."]}, "run_times": {"this_property": ["Drawing of randomly displaced supercells: 1 s on 4 vCPUs (AMD EPYC).", "r²SCAN single point, 144 runs: from 15 s (24 atoms, 40 k-points) to 80 s (40 atoms, 80 k-points) on 16 vCPUs, summing to 74 min.", "phono3py and FourPhonon, phonon Boltzmann transport with three-phonon scattering and randomly sampled four-phonon processes, after a fit of force constants to given forces (8 atoms, 1,287 three-phonon q-points): 3.0 min on 16 vCPUs (AMD EPYC).", "Together these used 20 vCPU-hours."]}}